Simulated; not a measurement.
{"step": "cyclo[C(CH2CH3)(O)CHCCHCH]* + O* → cyclo[C(CH2CH3)(O)CHCCCH]* + OH*", "face": "Ir(100)", "about": "Part of a network of reactions for the thermal atomic layer deposition of Ir on itself. The slab was cut from the crystal at rev-vdW-DF2's lattice (a = 3.859 Å), and is 7.7 Å thick, with its lowest 60% of atoms held. In rev-vdW-DF2 its surface energy is 22% above that of the lowest face that was tried, (111). In rev-vdW-DF2's tests of this slab with Cl, CO and an adatom, a finer k-mesh than the energies' moved an energy of adsorption by up to 0.009 eV (0.5%), a wider cell (where the site was the same) by 0.02 eV (0.9%), and more held layers by 0.06 eV (3.3%), where the percentages are of those energies' mean size. This face is as it was cut. A real clean Ir(100) takes on a denser, nearly hexagonal top layer, which many adsorbates undo, and which wasn't calculated.", "method": "Plane-wave PAW DFT in our DFT code. rev-vdW-DF2 made the structures and vibrations, from starts that learned potentials proposed, and r²SCAN+rVV10, optB88-vdW and RPBE are single points on those structures. optB88-vdW is close kin to rev-vdW-DF2, so their agreement shows little, and RPBE has no dispersion, so it binds large fragments too weakly. A star marks what is adsorbed. Each fragment is alone in its cell on a clean face, where a film that grows is crowded and rough. Energies are electronic, with no zero-point energy unless they say so. The slab is Ir80, with its lowest 48 atoms held, in a cell of 1.19 nm² by 27.5 Å, with a dipole correction. Its k-mesh is 2×2 shifted for structures and 3×3 shifted for energies, which are extrapolated from a Gaussian smearing of 0.2 eV. Each energy had a search for lower electronic states. rev-vdW-DF2's also tested for a magnet, and the other methods have spin only where it found one. Wavenumbers are with the slab held still, so by the reduced mass the stretch of a bond to one of its atoms is too low, by up to about half where that atom is much the lighter. Reactants and products are each at their lowest found, and apart, from runs that aren't among those timed here. Atoms count as bonded within 1.22 times the sum of their covalent radii plus 0.1 Å, and hollows of different stacking aren't told apart.", "search": "The learned potential PET-MAD began 18 scans and 40 guesses with the bonds half made, and refined the lowest, which it also tried at 24 other places. Another learned potential climbed from 32 copies of the lowest tops. DFT tried 2 of the lowest paths, and a lower one may exist. Moves between sites and conformers are taken to be faster than the step. One calculator jumped between all these structures, which is the likely cause of any warning on its trajectory's energy.", "known_errors": ["Against 15 barriers of small molecules on Ru, Rh, Ir and NiAl, derived from measurements (three are those of functionals that match molecular beams, one of them RPBE), the mean absolute error was 0.41 eV (46% of the mean size) in rev-vdW-DF2, 0.50 (55%) in r²SCAN+rVV10, 0.35 (39%) in optB88-vdW and 0.16 (18%) in RPBE. On average rev-vdW-DF2 put the 7 from the gas 0.56 eV (77%) too low, the 5 splittings on the surface 0.29 eV (31%) too low and the 3 recombinations 0.28 eV (22%) too high. In rev-vdW-DF2, 29 differences between them of over 0.2 eV (0.87 on average) were 58% off, and 86% had the right sign. So rev-vdW-DF2 missed our pass mark (0.2 eV and 25%, with differences under 50% off and 85% right in sign). RPBE met it. Trends between faces are barely tested. No measured case had a halogen, a precursor or a large ligand, or was on Mo or a silicide.", "A random 162 steps were searched again on PET-MAD alone, about three times as hard and from another seed. In rev-vdW-DF2 its top was over 0.1 eV lower (about 14% of a typical barrier) in 24, and that much higher in 11. Only 10 of the lower ones were converged saddles that lead to the products, and those were at most 0.5 eV lower.", "As a test of the program alone, VASP made r²SCAN+rVV10 single points on the same structures for 1099 steps of smaller fragments without spin. Its barriers differed from our DFT code's by a mean 0.004 eV (0.6% of their mean size), and by at most 0.03."], "outcome": "The top is a saddle that was converged on DFT's forces, with a negative curvature along its mode. DFT relaxations from its two sides gave the structures before and after it. Those could stop at 0.05 eV/Å, so either may be a shelf and no true minimum.", "top_above_the_reactants_eV": {"rev-vdW-DF2": 1.17, "r²SCAN+rVV10": 1.24, "optB88-vdW": 1.25, "RPBE": 1.27, "range": "0.10 eV, 8% of their mean size (0.08 eV without RPBE)"}, "reaction_energy_eV": {"rev-vdW-DF2": -0.11, "r²SCAN+rVV10": -0.15, "optB88-vdW": -0.08, "RPBE": -0.13, "range": "0.07 eV, 60% of their mean size (0.07 eV without RPBE)", "signs": "agree"}, "rates": {"about": "By transition-state theory, at kT/h over the highest in free energy of the top and the two sides, with no tunnelling, diffusion or count of equivalent paths. Where two fragments meet, a constant is per site, and is to be multiplied by both coverages. The adsorbate's atoms vibrate harmonically on a rigid slab, with imaginary modes and those under 50 cm⁻¹ raised to that, which understates the entropy of what is loosely bound.", "°C": [200, 300, 400], "forward": {"rev-vdW-DF2_zero_point_change_to_the_top_eV": -0.14, "rev-vdW-DF2_prefactor_over_the_top_at_300_°C_per_s": "7.0e+12", "log10_rate_constant_per_s": {"rev-vdW-DF2": [1.9, 3.8, 5.2], "r²SCAN+rVV10": [1.1, 3.2, 4.7], "optB88-vdW": [1.0, 3.1, 4.6], "RPBE": [0.8, 2.9, 4.5], "range": [1.1, 0.9, 0.7], "range_without_RPBE": [0.9, 0.7, 0.6]}}, "backward": {"rev-vdW-DF2_zero_point_change_to_the_top_eV": -0.16, "rev-vdW-DF2_prefactor_over_the_top_at_300_°C_per_s": "5.8e+12", "log10_rate_constant_per_s": {"rev-vdW-DF2": [0.8, 2.9, 4.4], "r²SCAN+rVV10": [-0.4, 1.9, 3.5], "optB88-vdW": [0.2, 2.4, 4.0], "RPBE": [-0.5, 1.9, 3.5], "range": [1.3, 1.0, 0.9], "range_without_RPBE": [1.2, 1.0, 0.9]}}}, "in_rev-vdW-DF2": {"apart": {"cyclo[C(CH2CH3)(O)CHCCHCH]*": "O to 2 Ir; C to 1 Ir (×2); C to 2 Ir (×2)", "O*": "O to 2 Ir", "cyclo[C(CH2CH3)(O)CHCCCH]*": "O to 2 Ir; C to 1 Ir (×2); C to 2 Ir (×2)", "OH*": "O to 2 Ir"}, "along_the_path": {"before": {"eV_against_the_top_on_the_structures_mesh": -1.17, "parting_C13–H14_Å": 1.11, "forming_H14–O17_Å": 3.0, "bonded": "O to 2 Ir (×2); C to 1 Ir (×2); C to 2 Ir (×2)"}, "top": {"eV_against_the_top_on_the_structures_mesh": 0.0, "parting_C13–H14_Å": 1.39, "forming_H14–O17_Å": 1.43, "bonded": "O to 2 Ir (×2); C to 1 Ir (×2); C to 2 Ir (×2)"}, "after": {"eV_against_the_top_on_the_structures_mesh": -1.21, "parting_C13–H14_Å": 2.59, "forming_H14–O17_Å": 0.98, "bonded": "O to 2 Ir (×2); C to 1 Ir (×2); C to 2 Ir (×2)"}}, "at_the_top": {"bonds_to_the_slab_Å": {"O9–Ir(s)": [2.15, 2.21], "C10–Ir(s)": [2.09], "C12–Ir(s)": [2.08, 2.24], "C13–Ir(s)": [2.13, 2.24], "C15–Ir(s)": [2.09], "O17–Ir(s)": [2.02, 2.04]}, "own_bonds_Å": {"C1–C5": 1.53, "C5–C8": 1.53, "C8–O9": 1.51, "C8–C10": 1.55, "C10–C12": 1.48, "C12–C13": 1.5, "C13–H14": 1.39, "C8–C15": 1.53, "C13–C15": 1.47}, "bader_charge_e": -1.47, "bader_charges_e": {"C1": 0.03, "C5": 0.06, "C8": 0.4, "O9": -0.87, "C10": -0.11, "C12": -0.19, "C13": -0.38, "C15": -0.09, "O17": -0.85}, "work_function_eV": {"clean": 5.81, "with_it": 5.02}, "d_band_centre_of_the_bonded_atoms_when_clean_eV": -2.02, "largest_move_of_a_slab_atom_Å": 0.17, "wavenumbers_cm-1": "1586i 74 96 143 197 207 228 250 293 355 366 413 434 449 477 493 522 561 619 637 736 760 775 810 867 887 898 933 963 1037 1041 1060 1101 1119 1146 1200 1262 1264 1296 1305 1368 1431 1449 1453 2940 2949 2977 3013 3024 3054 3071", "structure_Å": "C1 0.00 0.00 4.84; H2 -0.05 0.34 5.89; H3 0.96 -0.52 4.71; H4 -0.81 -0.73 4.69; C5 -0.13 1.19 3.90; H6 -1.08 1.73 4.07; H7 0.68 1.92 4.07; C8 -0.09 0.80 2.42; O9 -0.15 2.11 1.68; C10 -1.20 -0.22 2.04; H11 -2.14 -0.21 2.59; C12 -0.61 -1.46 1.51; C13 0.89 -1.33 1.57; H14 2.19 -1.81 1.65; C15 1.18 0.04 2.03; H16 2.11 0.30 2.53; O17 3.58 -1.54 1.48; Ir(s) 1.29 2.61 0.08; Ir(s) -1.51 2.57 0.09; Ir(s) -1.51 -0.10 -0.02; Ir(s) -1.42 -2.82 0.16; Ir(s) 1.28 -2.95 0.06; Ir(s) 1.27 -0.02 -0.06; Ir(s) 4.00 -2.93 0.08; Ir(s) 3.98 -0.11 0.08"}}, "run_times": ["a search for a fragment's poses with the learned potential PET-MAD (96 atoms): 916 s on 16 vCPUs (Intel Xeon).", "a search for a step's saddles with the learned potential PET-MAD (97 atoms): 2,147 s on 16 vCPUs (Intel Xeon).", "rev-vdW-DF2 search for a saddle and its ends in our DFT code, with the learned potential PET-MAD choosing the steps (97 atoms): 1,402 s on 16 vCPUs (Intel Xeon).", "rev-vdW-DF2 relaxation of a slab in our DFT code (80 atoms): 58 s on 16 vCPUs (Intel Xeon).", "rev-vdW-DF2 single point on a slab in our DFT code, with a search for lower electronic states, 3 runs (80 to 97 atoms): 70 to 1,150 s each on 16 vCPUs (AMD EPYC, Intel Xeon).", "r²SCAN+rVV10 single point on a slab in our DFT code, with a search for lower electronic states, 2 runs (80 to 97 atoms): 261 to 647 s each on 16 vCPUs (AMD EPYC, Intel Xeon).", "optB88-vdW single point on a slab in our DFT code, with a search for lower electronic states, 2 runs (80 to 97 atoms): 65 to 150 s each on 16 vCPUs (AMD EPYC).", "RPBE single point on a slab in our DFT code, with a search for lower electronic states, 2 runs (80 to 97 atoms): 49 to 89 s each on 16 vCPUs (AMD EPYC).", "searches for saddles and their ends with a learned potential, and not DFT (97 atoms): 21 s on one shared H100.", "rev-vdW-DF2 force constants of an adsorbate by finite differences in our DFT code, 3 runs (97 atoms): 2,219 to 4,582 s each on 16 vCPUs (Intel Xeon)."]}